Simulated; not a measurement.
{"formula": "BaBSe3", "space_group": "C2/m", "property": "Bader charges", "method": {"name": "r²SCAN+rVV10, with Bader's analysis of the density", "program": "our DFT code", "known_error": "In our tests on over 100 crystals, our DFT code's and VASP's mean charges of an element differed by 0.01 e in the median, and by about 0.3 e at most, in perchlorates, where our DFT code's match a calculation with all the electrons."}, "notes": ["Sites are numbered by element in the order of the structure's list, and are given only where an element's atoms differ by 0.05 e or more.", "A Bader charge is not an oxidation state: in a salt it's usually smaller, and in an alloy it also counts how the atoms share the space.", "Our own script averages the atoms' charges, and gives any maximum of the density on a bond between two like atoms of a non-metal or metalloid to those atoms.", "Electrons between the atoms, as in an electride, count as an atom's unless the density has a maximum there."], "values": {"mean_charges_e": {"Ba": 1.49, "B": 0.9, "Se": -0.79}, "charges_of_unlike_sites_e": {"Se1": -1.0, "Se2": -0.69}, "mean_basin_volumes_Å3": {"Ba": 27.1, "B": 8.6, "Se": 35.1}}, "structure": {"cell": {"a": 12.377, "b": 5.976, "c": 8.582, "beta": 115.36}, "sites": [["Ba", "4i", 0.2002, 0, 0.2211], ["B", "4i", 0.1211, 0, 0.7381], ["Se", "4i", 0.2252, 0, 0.6281], ["Se", "8j", 0.0613, 0.2515, 0.8277]], "relaxed_in": "r²SCAN+rVV10", "starting_structure": "a calculated one from the Alexandria database"}, "ground_state": {"method": "r²SCAN+rVV10", "program": "our DFT code", "energy_above_hull_meV_per_atom": 108, "magnetic_order": "none"}, "run_times": {"this_property": ["Our DFT code, r²SCAN+rVV10 single point with Bader charges (10 atoms, 384 k-points): 20 s on 16 vCPUs (AMD EPYC)."]}}